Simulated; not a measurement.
{"formula": "LiPb2GaCl6", "space_group": "R3", "property": "refractive index and optical absorption", "method": {"name": "r²SCAN with spin–orbit coupling, by independent particles, with the shift that would give HSE06's gap without the coupling, and without excitons, local fields or phonons", "program": "dft", "known_error": "In our tests it missed 15 measured gaps of compounds of Tl, Pb or Bi by 0.4 eV on average, mostly too low, and eight refractive indices were 4% too high."}, "notes": ["Each transition is smeared by 0.1 eV, which limits how well an onset is placed.", "If this is a halide perovskite, its gap with the coupling is far too narrow: in our tests by 0.5 eV with germanium, and in static cubic cells by 1.1 to 2.1 with tin and 1.5 with lead.", "The remaining notes are on the crystal's structure and ground state.", "Without spin–orbit coupling, the gap in r²SCAN+rVV10 of a halide of Tl or Pb is typically about 10% too narrow.", "With spin–orbit coupling a gap in r²SCAN+rVV10 is usually too narrow, so it needn't be nearer the real one than the gap without."], "values": {"refractive_index_at_long_wavelengths": 2.05, "electronic_permittivity": 4.21, "refractive_index_at_589_nm": 2.15, "refractive_index_at_589_nm_by_polarisation": {"across c": 2.16, "along c": 2.13}, "birefringence_at_long_wavelengths": 0.024, "birefringence_at_589_nm": 0.025, "abbe_number": 13, "onset_of_direct_absorption_at_1_per_μm_eV": 3.04, "onset_above_band_gap_eV": 0.22, "onset_of_direct_absorption_at_10_per_μm_eV": 3.91, "direct_absorption_at_589_nm_per_μm": 0, "efficiency_of_an_ideal_solar_cell_0.5_μm_thick_by_direct_absorption_percent": 3.6}, "structure": {"cell": {"a": 7.092, "c": 19.123}, "sites": [["Li", "3a", 0, 0, 0], ["Pb", "3a", 0, 0, 0.1989], ["Pb", "3a", 0, 0, 0.6886], ["Ga", "3a", 0, 0, 0.4912], ["Cl", "9b", 0.0065, 0.7156, 0.0906], ["Cl", "9b", 0.0398, 0.3478, 0.5995]], "relaxed_in": "r²SCAN+rVV10", "starting_structure": "a calculated one from the Alexandria database"}, "ground_state": {"method": "r²SCAN+rVV10", "program": "dft", "energy_above_hull_meV_per_atom": 118, "magnetic_order": "none"}, "notes_on_the_results": {"notes": ["Every transition is moved up by 0.48 eV, which without the coupling would make the least direct gap 3.88 eV, as in HSE06. The coupling narrows r²SCAN's least direct gap by 0.84 eV, to 2.56 eV, which the shift makes 3.04 eV. It narrows r²SCAN's band gap by 0.90 eV, and the same change turns the 3.72 eV in HSE06 into 2.82 eV.", "Up to 10 eV, the mean ε₂, smoothed by 0.1 eV, has peaks of 6.5 at 5.8 eV and 1.9 at 9.4 eV.", "Sunlight (AM1.5G) offers 2.9 mA/cm² above the band gap of 2.82 eV, of which a film 500 nm thick on a mirror, with no reflection at its front, absorbs 1.6 by direct transitions. With only the radiative loss of a perfect absorber with that gap, a film's efficiency would be 3.6%.", "Without the coupling, by the same functional and shift, absorption would reach 1 per μm at 3.88 eV, which is 0.16 eV above its band gap of 3.72 eV; the index at 589 nm would be 2.09; the Abbe number would be 18.2; a film's efficiency would be 0.1%."]}, "run_times": {"this_property": ["r²SCAN single point, 2 runs (10 atoms): 9 s (50 k-points) and 22 s (162 k-points) on 4 vCPUs (Intel Xeon).", "r²SCAN single point with band energies, 2 runs (10 atoms, 50 k-points): 20 s (bands at 29 k-points) and 24 s (bands at 40 k-points) on 4 vCPUs (Intel Xeon).", "HSE06 single point with band energies (10 atoms, 25 k-points, bands at 5 k-points): 26 s on 16 vCPUs (Intel Xeon).", "r²SCAN+SOC single point with band energies (10 atoms, 50 k-points, with a search for the band edges over many further k-points): 8 s on 16 vCPUs (AMD EPYC).", "r²SCAN+SOC single point with independent-particle optics (10 atoms, 98 k-points, 2,646-point k-mesh for the optics, 186 bands): 12 min on 16 vCPUs (Intel Xeon).", "r²SCAN single point with independent-particle optics (10 atoms, 98 k-points, 2,646-point k-mesh for the optics, 93 bands): 94 s on 16 vCPUs (Intel Xeon).", "r²SCAN single point with independent-particle optics (10 atoms, 4×4×4 k-mesh, 93 bands, k·p interpolation between the k-points): 59 s on 4 vCPUs (Intel Xeon).", "Together these used 4.0 vCPU-hours."]}}